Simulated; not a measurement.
{"formula": "La6Ge2PTe3", "space_group": "C2/m", "property": "relaxed structure and formation energy", "method": {"name": "r²SCAN+rVV10", "program": "dft"}, "notes": ["A learned potential took the relaxation's first steps, and DFT finished it. No distortion of lower symmetry was looked for, except any that an order of spins or orbitals brings, so the crystal may be unstable against one.", "The values with spin–orbit coupling rest on a further run, with no atom moved. All the others leave it out.", "The hull is built from a list of measured and predicted phases of these elements, in the same method. Most of those were relaxed by a learned potential and then loosely by DFT, which in a few left the potential's cell as it was.", "The states at the Fermi level are averaged over about 0.1 eV.", "A label such as La1 counts that element's sites, in the structure's order.", "Our list of phases has no other structure of this formula, so none was compared."], "values": {"formation_energy_eV_per_atom": -1.643, "energy_above_hull_meV_per_atom": 1, "cohesive_energy_eV_per_atom": 5.36, "band_gap_eV": 0.0, "states_at_fermi_level_per_eV_per_atom": 0.24, "unenhanced_sommerfeld_coefficient_mJ_per_K2_per_mol_of_atoms": 0.56, "density_g_per_cm3": 6.05, "volume_Å3_per_atom": 31.83, "magnetic_order": "none", "formation_energy_with_spin_orbit_eV_per_atom": -1.641, "band_gap_with_spin_orbit_eV": 0.0, "states_at_fermi_level_with_spin_orbit_per_eV_per_atom": 0.24, "dimensions_of_bonding": 3, "is_polar": false, "nearest_neighbours_Å": {"La–Ge": 3.03, "La–P": 3.04, "La–Te": 3.28}, "neighbours": {"La1": "1 P at 3.04 Å, 2 Ge at 3.05 Å and 3 Te (2 at 3.28 and 1 at 3.31 Å) [LaPTe₃, with angles of 85, 91 and 174°]", "La2": "3 Ge (2 at 3.08 and 1 at 3.09 Å) and 3 Te (1 at 3.28 and 2 at 3.29 Å)", "La3": "1 Ge at 3.03 Å, 2 P at 3.04 Å and 3 Te (1 at 3.29 and 2 at 3.31 Å)", "Ge": "6 La at 3.03 to 3.09 Å [octahedron, angles 86 to 94°]", "P": "6 La at 3.04 Å [PLa₆ octahedron, angles 86 to 94°]", "Te1 and Te2": "6 La at 3.28 to 3.31 Å [TeLa₆ octahedron, angles 85 to 95°]"}, "lowest_mixture_of_other_formulas": [{"formula": "La8Ge3PTe4", "space_group": "R-3m", "share_of_atoms": 0.667, "formation_energy_eV_per_atom": -1.608, "structure_is_from": "Alexandria"}, {"formula": "La4GePTe2", "space_group": "P2/m", "share_of_atoms": 0.333, "formation_energy_eV_per_atom": -1.713, "structure_is_from": "Alexandria"}], "energy_above_that_mixture_meV_per_atom": 1}, "structure": {"cell": {"a": 19.652, "b": 4.447, "c": 9.036, "beta": 104.66}, "sites": [["La", "4i", 0.1599, 0, 0.0966], ["La", "4i", 0.1722, 0, 0.569], ["La", "4i", 0.4941, 0, 0.7673], ["Ge", "4i", 0.3348, 0, 0.6696], ["P", "2a", 0, 0, 0], ["Te", "2c", 0, 0, 0.5], ["Te", "4i", 0.3335, 0, 0.1664]], "relaxed_in": "r²SCAN+rVV10", "before_relaxation": {"source": "a calculated one from the Alexandria database", "space_group": "C2/m", "cell": {"a": 19.688, "b": 4.458, "c": 9.057, "beta": 104.64}, "sites": [["La", "4i", 0.1595, 0, 0.0955], ["La", "4i", 0.1719, 0, 0.569], ["La", "4i", 0.4945, 0, 0.7683], ["Ge", "4i", 0.3348, 0, 0.6699], ["P", "2a", 0, 0, 0], ["Te", "2c", 0, 0, 0.5], ["Te", "4i", 0.3333, 0, 0.1666]]}}, "notes_on_the_results": {"notes": ["Through its 1 P and 3 Te, La1 shares edges with 5 La, and corners with 10 La (La–P/Te–La 85 to 180°). Through its 3 Te, La2 shares edges with 3 La, and corners with 9 La (La–Te–La 85 to 180°). Through its 2 P and 3 Te, La3 shares edges with 8 La, and corners with 9 La (La–P/Te–La 85 to 180°). That count leaves out Ge.", "The formation energy is relative to double hcp La, diamond Ge, black P (measured enthalpies usually start from red P or else from white P, which lies higher) and trigonal Te.", "The relaxed crystal is itself among the listed phases, one from Alexandria.", "No lower state came from starting with parallel spins."], "on_the_method": {"known_error": "On compounds with a large volume per atom in our tests, it missed measured formation enthalpies by 0.06 eV per atom and volumes by 1.7% on average. Its competing phases and elements may have used any of our builds. Put on one zero, their energies agreed within 0.13 meV per atom in nine of ten, but about one magnetic run in fifty ended in another state."}}, "run_times": {"relaxation_and_ground_state": ["The learned potential PET-MAD, first guess at the structure, which DFT may not use (12 atoms): 11 s on 4 vCPUs (AMD EPYC).", "r²SCAN+rVV10 single point (12 atoms, 24 k-points, spin-polarised): 23 s on 4 vCPUs (AMD EPYC).", "r²SCAN+rVV10 single point, 4 runs (12 atoms): from 9 s (96 k-points, light settings) to 16 s (270 k-points) on 16 vCPUs (AMD EPYC), summing to 54 s.", "r²SCAN+rVV10 relaxation (12 atoms, 108 k-points, 5 steps): 26 s on 16 vCPUs (AMD EPYC).", "r²SCAN+rVV10 single point with band energies (12 atoms, 135 k-points, bands at 196 k-points): 25 s on 16 vCPUs (AMD EPYC).", "r²SCAN+rVV10 single point with density of states (12 atoms, 80 k-points, 640-point k-mesh for the density of states): 28 s on 16 vCPUs (AMD EPYC).", "r²SCAN+rVV10+SOC single point with density of states (12 atoms, 80 k-points, 640-point k-mesh for the density of states): 1.9 min on 16 vCPUs (AMD EPYC).", "Together these used 69 vCPU-minutes."]}}